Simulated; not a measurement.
{"formula": "BaSm2S4", "space_group": "Pnma", "property": "phonon spectrum", "method": {"name": "harmonic phonons by finite displacements in r²SCAN+rVV10", "program": "Our DFT code for the forces and phonopy 4.13 for the interpolation, with our own scripts for the force constants and sums", "known_error": "In our tests of r²SCAN on insulators without moments, the highest optical frequency at Γ, without any longitudinal shift, was typically 1.3% from the measured one (91 crystals) and the entropy at 298 K 1.2% (62), with nine in ten within about 6 and 4%, but one soft polar mode was 30% too low."}, "notes": ["The force constants are from frozen waves at 8 distinct wavevectors, on a superlattice that is at least 8 Å across.", "The LO–TO splitting is from Born charges and ε∞ found by perturbation theory in our DFT code with r²SCAN.", "The optical frequencies at Γ are without the shift of the longitudinal modes.", "On a superlattice under 10 Å across the displacements may be off by 5% or more, since it has few of the long waves on which they rest.", "The sums over the modes are given whether or not the crystal survives to each temperature, and leave out anharmonicity and thermal expansion.", "The sums also lack the part of the 4f electrons that are held in the core.", "An instability between the calculated wavevectors could be missed, as could a weak one to a uniform strain.", "The Debye temperature is that of a Debye spectrum with the same mean frequency, and can lie far from the usual one, which rests on the sound waves.", "The dispersion's lines are in the reciprocal axes of the conventional cell, and run from Γ up to the wave that doubles the primitive cell. A point with * is interpolated, which is least sure for the lowest branches, and can make a real mode imaginary. At ζ = 0 the longitudinal modes have their shift for that direction. On a superlattice under 10 Å across, a low mode with * can be off by half or more, as one was in our test of HfVGe.", "Wavevectors q are in the reciprocal axes of the conventional cell.", "Our tests of these vibrations against measurement had no crystal with a partly filled 4f shell in the core.", "The remaining notes are on the crystal's structure and ground state.", "Sm is calculated as trivalent, with its 4f electrons held in the core, so their moment and levels are left out. Its PAW file is pslibrary's, regenerated with an added f projector that was set by agreement with VASP.", "Sm's empty 4f level may really lie below the conduction band, and narrow the gap.", "The gap in r²SCAN+rVV10 is usually too narrow, unless a real 4f level lies inside it."], "values": {"has_imaginary_modes": false, "highest_frequency_cm-1": 331, "optical_frequencies_at_gamma_cm-1": [38, 47, 50, 52, 53, 54, 55, 59, 61, 66, 67, 69, 71, 72, 74, 76, 77, 78, 80, 81, 91, 92, 97, 106, 109, 109, 114, 123, 123, 125, 128, 133, 140, 142, 142, 144, 149, 183, 184, 184, 186, 189, 194, 194, 194, 196, 198, 200, 202, 208, 209, 212, 213, 215, 215, 218, 218, 219, 222, 223, 227, 228, 228, 229, 230, 239, 245, 250, 251, 252, 268, 269, 275, 276, 291, 296, 299, 314, 317, 321, 325], "highest_longitudinal_frequency_at_gamma_cm-1": 331, "frequencies_at_zone_boundary_cm-1": {"q = (0, 0, 1/2)": [24, 24, 30, 30, 50, 50, 55, 55, 57, 57, 60, 60, 61, 61, 65, 65, 69, 69, 75, 75, 80, 80, 87, 87, 93, 93, 109, 109, 112, 112, 121, 121, 131, 131, 136, 136, 143, 143, 147, 147, 184, 184, 187, 187, 190, 190, 196, 196, 198, 198, 206, 206, 209, 209, 215, 215, 215, 215, 217, 217, 222, 222, 228, 228, 229, 229, 230, 230, 249, 249, 251, 251, 269, 269, 275, 275, 293, 293, 298, 298, 318, 318, 328, 328], "q = (1/2, 0, 0)": [29, 29, 33, 33, 47, 47, 51, 51, 56, 56, 60, 60, 61, 61, 71, 71, 74, 74, 77, 77, 79, 79, 84, 84, 92, 92, 104, 104, 110, 110, 123, 123, 129, 129, 137, 137, 142, 142, 151, 151, 183, 183, 187, 187, 193, 193, 196, 196, 199, 199, 205, 205, 212, 212, 214, 214, 215, 215, 223, 223, 225, 225, 227, 227, 228, 228, 229, 229, 243, 243, 250, 250, 269, 269, 274, 274, 292, 292, 303, 303, 316, 316, 324, 324], "q = (1/2, 0, 1/2)": [37, 37, 40, 40, 42, 42, 45, 45, 57, 57, 65, 65, 69, 69, 71, 71, 73, 73, 77, 77, 78, 78, 81, 81, 86, 86, 90, 90, 119, 119, 125, 125, 132, 132, 135, 135, 143, 143, 149, 149, 184, 184, 190, 190, 192, 192, 194, 194, 202, 202, 203, 203, 213, 213, 214, 214, 215, 215, 221, 221, 222, 222, 228, 228, 229, 229, 229, 229, 246, 246, 250, 250, 269, 269, 275, 275, 294, 294, 297, 297, 321, 321, 322, 322], "q = (0, 1/2, 0)": [65, 65, 71, 71, 72, 72, 72, 72, 78, 78, 79, 79, 82, 82, 83, 83, 86, 86, 87, 87, 98, 98, 100, 100, 102, 102, 116, 116, 132, 132, 140, 140, 142, 142, 142, 142, 147, 147, 150, 150, 175, 175, 179, 179, 198, 198, 199, 199, 206, 206, 208, 208, 217, 217, 219, 219, 227, 227, 229, 229, 233, 233, 235, 235, 240, 240, 245, 245, 249, 249, 253, 253, 255, 255, 259, 259, 277, 277, 283, 283, 295, 295, 296, 296], "q = (1/2, 1/2, 0)": [66, 66, 66, 66, 74, 74, 74, 74, 77, 77, 77, 77, 83, 83, 83, 83, 89, 89, 89, 89, 99, 99, 99, 99, 107, 107, 107, 107, 135, 135, 135, 135, 143, 143, 143, 143, 149, 149, 149, 149, 178, 178, 178, 178, 198, 198, 198, 198, 208, 208, 208, 208, 216, 216, 216, 216, 228, 228, 228, 228, 238, 238, 238, 238, 241, 241, 241, 241, 251, 251, 251, 251, 256, 256, 256, 256, 280, 280, 280, 280, 296, 296, 296, 296], "q = (0, 1/2, 1/2)": [67, 67, 70, 70, 72, 72, 73, 73, 76, 76, 81, 81, 81, 81, 82, 82, 83, 83, 91, 91, 96, 96, 97, 97, 102, 102, 119, 119, 132, 132, 138, 138, 140, 140, 142, 142, 148, 148, 151, 151, 175, 175, 179, 179, 198, 198, 198, 198, 207, 207, 207, 207, 218, 218, 223, 223, 224, 224, 227, 227, 235, 235, 236, 236, 244, 244, 245, 245, 245, 245, 251, 251, 257, 257, 258, 258, 277, 277, 283, 283, 295, 295, 297, 297], "q = (1/2, 1/2, 1/2)": [67, 67, 67, 67, 73, 73, 73, 73, 78, 78, 78, 78, 83, 83, 83, 83, 87, 87, 87, 87, 95, 95, 95, 95, 110, 110, 110, 110, 135, 135, 135, 135, 142, 142, 142, 142, 150, 150, 150, 150, 178, 178, 178, 178, 198, 198, 198, 198, 208, 208, 208, 208, 218, 218, 218, 218, 227, 227, 227, 227, 237, 237, 237, 237, 243, 243, 243, 243, 250, 250, 250, 250, 255, 255, 255, 255, 281, 281, 281, 281, 296, 296, 296, 296]}, "dispersion_cm-1": {"(ζ, 0, 0)": {"ζ = 0": [0, 0, 0, 38, 48, 50, 52, 53, 54, 55, 59, 61, 66, 67, 69, 71, 72, 74, 76, 77, 78, 80, 81, 91, 92, 98, 106, 109, 112, 114, 123, 123, 126, 128, 133, 140, 142, 144, 149, 151, 183, 184, 184, 186, 189, 194, 194, 194, 198, 200, 202, 208, 209, 212, 213, 214, 215, 215, 218, 219, 222, 223, 227, 228, 228, 229, 230, 239, 240, 245, 250, 252, 266, 269, 275, 276, 291, 294, 299, 307, 315, 317, 321, 325], "ζ = 1/4*": [15, 17, 25, 40, 46, 49, 50, 52, 53, 56, 60, 60, 64, 68, 69, 72, 74, 75, 77, 78, 79, 80, 81, 81, 96, 98, 100, 106, 113, 116, 120, 122, 128, 128, 134, 141, 142, 145, 146, 152, 183, 183, 185, 188, 190, 193, 193, 196, 199, 201, 202, 207, 212, 212, 213, 214, 215, 215, 218, 221, 222, 223, 228, 228, 229, 229, 229, 236, 240, 245, 250, 251, 267, 269, 275, 275, 291, 293, 300, 305, 315, 316, 322, 325], "ζ = 1/2": [29, 29, 33, 33, 47, 47, 51, 51, 56, 56, 60, 60, 61, 61, 71, 71, 74, 74, 77, 77, 79, 79, 84, 84, 92, 92, 104, 104, 110, 110, 123, 123, 129, 129, 137, 137, 142, 142, 151, 151, 183, 183, 187, 187, 193, 193, 196, 196, 199, 199, 205, 205, 212, 212, 214, 214, 215, 215, 223, 223, 225, 225, 227, 227, 228, 228, 229, 229, 243, 243, 250, 250, 269, 269, 274, 274, 292, 292, 303, 303, 316, 316, 324, 324]}, "(0, ζ, 0)": {"ζ = 0": [0, 0, 0, 38, 47, 50, 52, 53, 54, 55, 59, 61, 66, 67, 69, 71, 72, 74, 76, 77, 78, 80, 81, 91, 92, 97, 106, 109, 109, 114, 123, 123, 125, 128, 133, 140, 142, 142, 144, 149, 184, 184, 186, 189, 193, 194, 194, 196, 198, 200, 202, 208, 209, 212, 213, 215, 215, 218, 218, 219, 222, 223, 227, 228, 228, 229, 230, 239, 245, 250, 251, 252, 268, 269, 275, 276, 291, 296, 299, 305, 314, 317, 321, 325], "ζ = 1/4*": [49, 51, 54, 60, 62, 62, 63, 65, 71, 73, 74, 77, 78, 80, 85, 85, 89, 89, 93, 96, 96, 100, 101, 104, 108, 112, 114, 116, 117, 117, 122, 122, 125, 128, 131, 135, 138, 138, 142, 144, 180, 180, 184, 185, 192, 194, 204, 204, 206, 206, 216, 217, 217, 217, 217, 219, 220, 222, 224, 226, 227, 227, 229, 232, 235, 236, 241, 243, 246, 252, 253, 255, 255, 260, 265, 265, 278, 281, 284, 292, 302, 303, 303, 305], "ζ = 1/2": [65, 65, 71, 71, 72, 72, 72, 72, 78, 78, 79, 79, 82, 82, 83, 83, 86, 86, 87, 87, 98, 98, 100, 100, 102, 102, 116, 116, 132, 132, 140, 140, 142, 142, 142, 142, 147, 147, 150, 150, 175, 175, 179, 179, 198, 198, 199, 199, 206, 206, 208, 208, 217, 217, 219, 219, 227, 227, 229, 229, 233, 233, 235, 235, 240, 240, 245, 245, 249, 249, 253, 253, 255, 255, 259, 259, 277, 277, 283, 283, 295, 295, 296, 296]}, "(0, 0, ζ)": {"ζ = 0": [0, 0, 0, 38, 47, 50, 52, 53, 54, 55, 59, 61, 66, 67, 69, 71, 72, 74, 76, 77, 78, 80, 81, 92, 92, 97, 106, 109, 112, 114, 123, 123, 125, 128, 133, 140, 142, 142, 144, 149, 183, 184, 186, 189, 194, 194, 194, 196, 196, 200, 202, 208, 209, 212, 213, 215, 215, 217, 218, 218, 219, 222, 223, 227, 228, 228, 229, 236, 245, 250, 251, 252, 268, 268, 275, 276, 290, 296, 298, 299, 314, 321, 325, 331], "ζ = 1/4*": [12, 16, 25, 34, 43, 49, 54, 54, 55, 60, 60, 61, 62, 66, 68, 68, 70, 75, 76, 76, 79, 80, 80, 84, 95, 99, 103, 112, 113, 114, 119, 122, 128, 130, 134, 140, 141, 144, 145, 149, 184, 184, 186, 188, 191, 192, 196, 196, 196, 200, 204, 208, 209, 211, 213, 215, 215, 217, 217, 217, 222, 223, 224, 228, 228, 228, 229, 234, 247, 250, 251, 252, 269, 269, 275, 275, 291, 295, 298, 298, 316, 321, 326, 330], "ζ = 1/2": [24, 24, 30, 30, 50, 50, 55, 55, 57, 57, 60, 60, 61, 61, 65, 65, 69, 69, 75, 75, 80, 80, 87, 87, 93, 93, 109, 109, 112, 112, 121, 121, 131, 131, 136, 136, 143, 143, 147, 147, 184, 184, 187, 187, 190, 190, 196, 196, 198, 198, 206, 206, 209, 209, 215, 215, 215, 215, 217, 217, 222, 222, 228, 228, 229, 229, 230, 230, 249, 249, 251, 251, 269, 269, 275, 275, 293, 293, 298, 298, 318, 318, 328, 328]}}, "density_of_states": {"bin_width_cm-1": 20, "percent_of_modes": [0, 1, 4, 12, 11, 7, 8, 5, 2, 7, 11, 12, 8, 4, 5, 3, 0]}, "mean_frequency_cm-1": 169, "mean_frequency_by_element_cm-1": {"Ba": 91, "Sm": 109, "S": 218}, "debye_temperature_of_the_mean_frequency_K": 324, "widest_gap_cm-1": 23, "branch_groups": [{"branches": 40, "range_cm-1": [0, 152], "kinetic_energy_percent": {"Sm": 52, "Ba": 29, "S": 18}}, {"branches": 44, "range_cm-1": [175, 331], "kinetic_energy_percent": {"S": 92}}], "zero_point_energy_meV_per_atom": 31.4, "vibrational_free_energy_meV_per_atom": {"50 K": 31, "100 K": 27, "200 K": 7, "298 K": -23, "600 K": -159, "1000 K": -399}, "vibrational_entropy_J_per_K_mol_atoms": {"50 K": 4.0, "100 K": 11.9, "200 K": 25.1, "298 K": 34.1, "600 K": 51.0, "1000 K": 63.6}, "isochoric_heat_capacity_J_per_K_mol_atoms": {"50 K": 7.5, "100 K": 15.6, "200 K": 21.7, "298 K": 23.4, "600 K": 24.5, "1000 K": 24.8}, "isochoric_specific_heat_at_298_K_J_per_g_K": 0.289, "mean_on_site_force_constant_N_per_m": {"Ba": 75, "Sm": 132, "S": 96}, "rms_displacement_along_one_axis_at_298_K_Å": {"Ba": 0.095, "Sm": 0.088, "S": 0.094}, "rms_displacement_along_one_axis_at_0_K_Å": {"Ba": 0.039, "Sm": 0.036, "S": 0.052}, "rms_displacement_by_axis_at_298_K_Å": {"Ba": {"a": 0.098, "b": 0.088, "c": 0.097}, "Sm": {"a": 0.095, "b": 0.08, "c": 0.089}, "S": {"a": 0.098, "b": 0.087, "c": 0.095}}}, "structure": {"cell": {"a": 12.246, "b": 4.12, "c": 14.716}, "sites": [["Ba", "4c", 0.2463, 0.25, 0.1596], ["Sm", "4c", 0.0766, 0.25, 0.3932], ["Sm", "4c", 0.0757, 0.25, 0.8961], ["S", "4c", 0.0778, 0.25, 0.5803], ["S", "4c", 0.2886, 0.25, 0.8278], ["S", "4c", 0.369, 0.25, 0.5211], ["S", "4c", 0.4835, 0.25, 0.2822]], "relaxed_in": "r²SCAN+rVV10", "starting_structure": "a measured one from the Crystallography Open Database"}, "ground_state": {"method": "r²SCAN+rVV10", "program": "our DFT code", "energy_above_hull_meV_per_atom": 0, "magnetic_order_without_4f_moments": "none"}, "notes_on_the_results": {"notes": ["The zone's boundary is listed only where a wave doubles the cell. The softest mode there has 55% of its kinetic energy on Sm, 24% on Ba and 21% on S, and moves the atoms mostly along a."]}, "run_times": {"this_property": ["Our DFT code, r²SCAN+rVV10 single point, 115 runs: from 19 s (28 atoms, 48 k-points) to 4.5 min (56 atoms, 24 k-points) on 16 vCPUs, summing to 3.5 h.", "Our DFT code, r²SCAN DFPT permittivity and Born charges with their ground state (28 atoms, 24 k-points, 128-point k-mesh for the field's response in a reduced basis): 17 min on 16 vCPUs (Intel Xeon).", "phonopy, phonon spectrum and thermal properties from given force constants (28 atoms): 5 s on 4 vCPUs (AMD EPYC).", "phonopy, phonon density of states from given force constants (28 atoms): 3 s on 4 vCPUs (AMD EPYC).", "phonopy, phonon dispersion from given force constants (28 atoms): 2 s on 4 vCPUs (AMD EPYC).", "Together these used 61 vCPU-hours."]}}